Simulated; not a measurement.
{"formula": "La2Pd3Al4Sn", "space_group": "P-4m2", "property": "optical response and colour of a metal", "method": {"name": "r²SCAN", "program": "dft", "known_error": "In our tests on 21 metals, its reflectance near 633 nm missed the measured one by 4 percentage points in the median, but by 19 to 28 in copper, TiN and AuAl₂, and in an earlier test by 38 in VN."}, "notes": ["The spectrum is that of independent particles, without local fields or spin–orbit coupling. The free electrons' damping isn't calculated, but taken as 0.1 eV. The transitions between bands are smeared by 0.1 eV, and their lifetimes, which would smooth peaks and dips, are left out.", "A reflectance is a flat surface's at normal incidence, and the colour is that of its mirror reflection in daylight. They and ε are means over polarisations. The film is free-standing and has that mean ε, and the sunlight is AM1.5G. The sphere is far smaller than the wavelength, and a value for a range is a mean over photon energy.", "r²SCAN misplaces the f levels of La, so the transitions from or to them are unreliable.", "The lowest plasmon is taken as the first energy at which ε₁ rises through zero with an ε₂ under 2, or under 5 if that zero is sharp. The strongest peak of energy loss can lie far higher. Over 8 eV ε₁ often grazes zero, so the plasmon can be many eV wide, and another zero could have counted. Its energy hasn't been tested against measurement."], "structure": {"cell": {"a": 4.39, "c": 10.694}, "sites": [["La", "2g", 0, 0.5, 0.2582], ["Pd", "1a", 0, 0, 0], ["Pd", "2g", 0, 0.5, 0.621], ["Al", "1c", 0.5, 0.5, 0.5], ["Al", "1d", 0, 0, 0.5], ["Al", "2g", 0, 0.5, 0.8513], ["Sn", "1b", 0.5, 0.5, 0]], "relaxed_in": "r²SCAN", "starting_structure": "a calculated one from the Alexandria database"}, "values": {"unscreened_plasma_energy_of_free_electrons_eV": 3.89, "least_unscreened_plasma_energy_over_polarisations_eV": 2.5, "polarisation_of_plasmon_and_onset": "across c", "lowest_plasmon_eV": 13.16, "interband_onset_eV": null, "reflectance_percent": {"450 nm": 51, "550 nm": 55, "633 nm": 53, "650 nm": 53}, "permittivity_at_633_nm": {"ε1": -0.15, "ε2": 19}, "interband_ε2": {"0.5 eV": 71, "0.75 eV": 51, "1 eV": 25, "1.25 eV": 19, "1.5 eV": 16, "2 eV": 19, "3 eV": 8.9, "5 eV": 8.6}, "plasmonic_quality_−ε1/ε2_at_633_nm": 0.01, "colour_CIELAB": {"L*": 79, "a*": -3, "b*": 3, "C*": 4}, "sunlight_absorbed_by_an_opaque_piece_percent": 42, "daylight_through_a_10_nm_film_percent": 25, "width_of_hyperbolic_range_eV": 0.0, "absorption_of_a_small_sphere_in_water_um2_per_um3": {"400 to 700 nm": 20, "700 to 1350 nm": 6.9}, "mean_interband_ε2_from_800_to_2500_nm": 34}, "ground_state": {"method": "r²SCAN", "program": "dft", "energy_above_hull_meV_per_atom": 87, "magnetic_order": "none"}, "notes_on_the_results": {"notes": ["The free electrons' plasma energy is 3.89 eV (4.4 across c and 2.5 along c). The plasmon is given for light polarised across c, where the crystal conducts best. That polarisation's ε₁ first rises through zero at 1.59 eV, but with an ε₂ of 17 that is too damped to count as a plasmon. The lowest zero that is sharp, or has little loss, is the plasmon at 13.16 eV.", "For light polarised across c, the ε₂ of the transitions between bands is already over 1 at 0.3 eV, the lowest energy that is looked at, so no onset is given. A clear window, in which it stays under 1 just above the plasmon, is looked for only where the plasmon lies under 5 eV.", "At 633 nm, by axis, ε is −0.29 + 18i across c and 0.13 + 21i along c. Depending on the polarisation, it reflects 52% across c and 54% along c, a contrast of 2 points.", "The absorption of a small sphere of it in water has no strong, clear peak between 0.5 and 5 eV, but rises to 59 μm² per μm³ by 5 eV. The sphere's plasmon needs ε₁ near −3.5 and a small ε₂.", "From 3.72 eV to 4.44 eV, ε₁ is negative for one polarisation and positive for another, and that is the widest of several such stretches. But to count as hyperbolic it has to be larger in size than ε₂ in both, and no such range is 0.05 eV wide. Within that stretch it comes nearest at 3.88 eV, where ε is −0.81 + 9.0i across c and 0.84 + 9.4i along c."]}, "run_times": {"this_property": ["r²SCAN single point with independent-particle optics (10 atoms, 294 k-points, 147-point k-mesh for the optics, 153 bands, k·p interpolation between the k-points): 90 s on 4 vCPUs (AMD EPYC)."]}}